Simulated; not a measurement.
{"formula": "Mg2Ni(SeO3)2Cl2", "space_group": "C2/m", "property": "refractive index and optical absorption", "method": {"name": "r²SCAN+U by independent particles, moved to HSE06's gap, without excitons, local fields, phonons or spin–orbit coupling", "program": "dft", "known_error": "We have no test on magnets, and in our tests on 54 other crystals with direct gaps over 1.2 eV, it missed the refractive index measured below the gap by 3% on average."}, "notes": ["In a magnet one shift for all transitions is crude, and those within an ion's own shell, which colour many such crystals, are missing.", "The onsets share the error of HSE06's gap. In our tests on 44 magnetic insulators of 3d metals, HSE06 missed the measured gap, mostly an edge of absorption, by 0.7 eV on average, and was usually too wide.", "The remaining notes are on the crystal's structure and ground state.", "In our tests on oxides of divalent Mn or Ni, the gap in r²SCAN with a U was mostly too narrow, by up to 1.8 eV.", "r²SCAN+U can choose the wrong magnetic order, or give one to a crystal that really has none."], "caution": "The crystal's structure or ground state is in some doubt; see the notes after the results.", "values": {"refractive_index_at_long_wavelengths": 1.82, "electronic_permittivity": 3.33, "refractive_index_at_589_nm": 1.86, "refractive_index_at_589_nm_by_polarisation": {"along b": 1.82, "nearly perpendicular to the ab plane": 1.82, "at 5° from a": 1.92}, "birefringence_at_long_wavelengths": 0.091, "birefringence_at_589_nm": 0.098, "abbe_number": 37, "onset_of_direct_absorption_at_1_per_μm_eV": 4.52, "onset_above_band_gap_eV": 0.14, "onset_of_direct_absorption_at_10_per_μm_eV": 5.08, "direct_absorption_at_589_nm_per_μm": 0, "efficiency_of_an_ideal_solar_cell_0.5_μm_thick_by_direct_absorption_percent": 0.0}, "structure": {"cell": {"a": 9.324, "b": 6.471, "c": 7.181, "beta": 117.22}, "sites": [["Mg", "4i", 0.4671, 0, 0.2018], ["Ni", "2a", 0, 0, 0], ["Se", "4i", 0.1437, 0, 0.7279], ["Cl", "4i", 0.2906, 0, 0.3746], ["O", "4i", 0.3459, 0, 0.8759], ["O", "8j", 0.076, 0.1879, 0.8382]], "relaxed_in": "r²SCAN+U (U = 2.4 eV on Ni)", "starting_structure": "a calculated one from the Open Quantum Materials Database"}, "ground_state": {"method": "r²SCAN+U", "program": "dft", "energy_above_hull_meV_per_atom": 59, "magnetic_order": "antiferromagnetic", "kind_of_order_is_decided_in_this_method": false}, "notes_on_the_results": {"notes": ["Every transition is moved up by 1.18 eV, which makes the least direct gap 4.39 eV, as in HSE06. That is also its band gap, to within 0.02 eV.", "The transition across r²SCAN+U's least direct gap is forbidden or nearly so: its Kane energy 2|p|²/m is under 0.01 eV. The first transition at that point whose mean Kane energy is 1 eV or more lies 1.95 eV higher.", "Some polarisation reaches 1 per μm at 4.44 eV, and at 5.04 eV all of them do, a spread of 0.60 eV. The first polarisation lies perpendicular to the bc plane and the last along b, 90° apart. In between, the strongest absorption falls back to 1.1 per μm, at 4.96 eV.", "Up to 11 eV, the mean ε₂, smoothed by 0.1 eV, has peaks of 3.4 at 8.4 eV and 3.7 at 10.2 eV.", "The remaining notes are on the crystal's structure and ground state.", "The magnetic order is undecided, since the lowest states are too close to rank with confidence.", "The gap depends on the order: in r²SCAN+U and on the same k-points, another state, with a net moment of 2.0 μB per formula unit, has a gap that is 0.13 eV narrower."]}, "run_times": {"this_property": ["HSE06 single point with band energies (26 atoms, 16 k-points, bands at 3 k-points, spin-polarised): 62 s on 16 vCPUs (Intel Xeon).", "r²SCAN+U single point with independent-particle optics (26 atoms, 120 k-points, 60-point k-mesh for the optics, 211 bands, k·p interpolation between the k-points, spin-polarised): 2.8 min on 16 vCPUs (Intel Xeon).", "r²SCAN+U single point with independent-particle optics (26 atoms, 120 k-points, 1 k-point for the optics, 52 empty bands, spin-polarised): 1.7 min on 16 vCPUs (Intel Xeon).", "Together these used 89 vCPU-minutes."]}}